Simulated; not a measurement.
{"formula": "GaAl3P4", "space_group": "P-43m", "property": "core-level binding energy in X-ray photoemission", "of": {"line": "Ga 2p3/2"}, "method": {"name": "HSE06 without the valence electrons' spin–orbit coupling, with a core electron taken out of one atom in a supercell of 32 atoms, and the valence electrons relaxed (ΔSCF)", "program": "dft", "known_error": "In our tests without moments, this calculation in HSE06 put 15 measured lines of elements past Ti too low by 0.4 to 2.8 eV, so only differences between one element's crystals should be set against measurements."}, "notes": ["The hole leaves the supercell charged. The DFT code adds 0.31 eV for its periodic images, with the electrons' permittivity of 7.8 that it gives in r²SCAN.", "Counted from the valence band's top, an energy tells as much of that top as of the atom's charge, and a spectrum that is counted from the Fermi level would lie higher.", "The energies are the calculation's own, with no measured line to set their scale. In the supercell, the DFT code's search for a lower state of the electrons was off. Satellites, vibrations and surfaces are left out.", "The remaining notes are on the crystal's structure and ground state.", "The gap in r²SCAN is typically 20 to 30% too narrow, by our tests."], "values": {"binding_energy_from_the_valence_band_top_eV": 1113.21, "counted_from": "the valence band's top"}, "structure": {"cell": {"a": 5.474}, "sites": [["Ga", "1a", 0, 0, 0], ["Al", "3c", 0, 0.5, 0.5], ["P", "4e", 0.2502, 0.2502, 0.2502]], "relaxed_in": "r²SCAN", "starting_structure": "an ordered model of a disordered alloy, made by putting other elements into a structure from the Materials Project or the Crystallography Open Database and relaxing it with the learned potential PET-OMat"}, "ground_state": {"method": "r²SCAN", "program": "dft", "energy_above_hull_meV_per_atom": 3, "magnetic_order": "none"}, "notes_on_the_results": {"notes": ["The same calculation in plain r²SCAN gives 1118.90 eV. Part of that difference is the core's own, and alike in all of the element's crystals."]}, "run_times": {"this_property": ["HSE06 single point (8 atoms, 108 k-points): 11 s on 16 vCPUs (AMD EPYC).", "r²SCAN DFPT permittivity and Born charges with their ground state (8 atoms, 108 k-points, further k-points of its own for the field's response): 18 s on 4 vCPUs (AMD EPYC).", "pydefect, image-charge correction: 2 s on 4 vCPUs (AMD EPYC).", "HSE06 ΔSCF core-level binding energy from a ground state and a spin-polarised core-hole run (32 atoms, 3×3×3 k-mesh): 4.7 min on 16 vCPUs (AMD EPYC).", "r²SCAN single point (8 atoms, 108 k-points): 5 s on 4 vCPUs (AMD EPYC).", "r²SCAN ΔSCF core-level binding energy from a ground state and a spin-polarised core-hole run (32 atoms, 3×3×3 k-mesh): 18 s on 16 vCPUs (AMD EPYC).", "Together these used 84 vCPU-minutes."]}}